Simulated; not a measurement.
{"formula": "CdAs2", "space_group": "I4_122", "property": "point defect", "of": {"defect": "Se on As's site"}, "method": {"name": "r²SCAN+rVV10 supercell at one k-point, searched from several starting structures in PBEsol, corrected for its size, and set against HSE06's band edges", "program": "VASP 6.6.1, with our DFT code for the band edges and the permittivity, and pydefect 0.10.1 for the correction", "known_error": "Twenty donors' levels were 0.15 eV from measured ones on average, but the seven deeper than 0.1 eV were 0.4 off and the worst 1.4; formation energies were 0.5 eV off for Schottky and Frenkel pairs, nearly all in halides, and a like calculation of neutral oxygen vacancies was 0.8 eV off."}, "notes": ["Charges from +1 to −1 were calculated, in a supercell of 48 atoms whose images lie 11.3 Å apart. There, at one mean-value k-point, away from Γ, VASP relaxed nine defect structures with PBEsol, and then, with r²SCAN+rVV10, the best at each charge that the defect held. A relaxation stops, often at its first step in the second functional, once it is predicted to gain under 4 meV more in the first or 8 meV in the second, and that gain is counted. One that runs out of steps may have up to 50 meV left. The size correction (after Kumagai and Oba) uses a static permittivity of 17.2 to 18.6 by axis.", "A DX centre isn't ruled out, since the search has missed that deep state of charge −1 in other such donors. Only the nearest neighbours are listed, so longer bonds may be left out."], "caution": "Some of these results are doubtful; see the notes after them.", "structure": {"cell": {"a": 7.981, "c": 4.691}, "sites": [["Cd", "4a", 0, 0, 0], ["As", "8f", 0.4396, 0.25, 0.125]], "relaxed_in": "r²SCAN+rVV10", "starting_structure": "a calculated one from the Materials Project"}, "values": {"host_band_gap_eV": 0.93, "stable_charges": [1, 0], "further_charges_may_be_stable": true, "transition_levels": [{"charges": "+1/0", "above_valence_band_eV": 0.92, "below_conduction_band_eV": 0.01, "kind": "shallow donor"}], "formation_energy_with_fermi_level_at_valence_band_top_eV": {"+1": 0.38, "0": 1.3}, "formation_energy_with_fermi_level_in_mid_gap_eV": 0.85, "growth_for_these_energies": {"favours_the_defect": "most", "chemical_potentials_from_elements_at_0_K_eV": {"Se": -1.06, "As": 0.0}, "in_equilibrium_with": ["elemental As", "solid CdSe from the Materials Project"]}}, "ground_state": {"method": "r²SCAN+rVV10", "program": "our DFT code", "energy_above_hull_meV_per_atom": 0, "magnetic_order": "none"}, "notes_on_the_results": {"notes": ["Aligned by the mean electrostatic potential, HSE06's valence-band top lies 0.16 eV below r²SCAN+rVV10's, and its conduction-band bottom 0.16 eV above r²SCAN+rVV10's, whose gap is 0.62 eV with the supercell's settings. Unless it is said below, a deep level stays put while those edges move, so its depth changes by that edge's shift.", "The level (+1/0) is shallow: no deeper state of its electron was found by a search that began in PBEsol, and a hydrogen-like model with a calculated band mass of 0.23 free-electron masses binds it by under 0.01 eV.", "At a charge of +1, it has 2 As at 2.45 Å and 2 Cd at 2.89 Å, where As had 2 As at 2.44 Å and 2 Cd at 2.70 Å.", "These numbers aren't settled, and are only for information. With the Fermi level at the valence-band top, the formation energy came out at 3.14 eV at a charge of −1.", "The remaining notes are on the crystal's structure and ground state.", "At its size, the gap in r²SCAN+rVV10 is typically 20 to 40% too narrow, by our tests, and can be under half the real one."]}, "run_times": {"this_property": ["Our DFT code, r²SCAN single point, 2 runs (6 atoms): 3 s (81 k-points) and 14 s (256 k-points) on 4 vCPUs (AMD EPYC).", "Our DFT code, r²SCAN single point with band energies, 3 runs (6 atoms): from 12 s (160 k-points, bands at 6 k-points) to 20 s (160 k-points, bands at 84 k-points) on 4 vCPUs (AMD EPYC), summing to 46 s.", "Our DFT code, HSE06 single point with band energies (6 atoms, 6×6×6 k-mesh, bands at 3 k-points): 85 s on 16 vCPUs (AMD EPYC).", "Our DFT code, r²SCAN DFPT Γ-point phonons, permittivity and Born charges with their ground state (6 atoms, 160 k-points, 1,215-point k-mesh for the density and further k-points of its own for the field's response): 59 s on 16 vCPUs (AMD EPYC).", "pydefect, finite-size charge corrections, 8 runs: 2 to 3 s each on 4 vCPUs (Intel Xeon), summing to 19 s.", "Its runs, timed or not, include those on the perfect crystal, and any on an element, but not those behind its hull of competing phases."]}}